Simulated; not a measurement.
{"formula": "YVO3", "space_group": "Imma", "property": "relaxed structure and formation energy", "method": {"name": "r²SCAN+U (U = 1 eV on V)", "program": "dft", "known_error": "On oxides and halides with a U in our tests, it missed measured formation enthalpies by 0.03 eV per atom and volumes by 1% on average. Its competing phases and elements may have used any of our builds. Put on one zero, their energies agreed within 0.13 meV per atom in nine of ten, but about one magnetic run in fifty ended in another state."}, "notes": ["A learned potential took the relaxation's first steps, and DFT finished it. No distortion of lower symmetry was looked for, except any that an order of spins or orbitals brings, so the crystal may be unstable against one.", "The hull is built from a list of measured and predicted phases of these elements, in the same method. Most of those were relaxed by a learned potential and then loosely by DFT, which in a few left the potential's cell as it was.", "The energies of the metals with a U, and of O₂, F₂ and Cl₂, each have a shift that is fitted to measured formation enthalpies.", "A label such as O1 counts that element's sites, in the structure's order.", "The formation energy is relative to hcp Y (ferromagnetic in r²SCAN, unlike the real metal; the moments lower that metal by about 40 meV per Y atom), V's fitted energy and O₂'s fitted energy.", "Its gap is called direct or indirect in the zone of the magnetic cell, which is twice as large as the crystal's primitive cell and folds its bands.", "In our tests on oxides, the gap in r²SCAN with a U missed measured ones by 0.5 eV on average, and was about as often too wide as too narrow.", "r²SCAN+U can choose the wrong magnetic order, or give one to a crystal that really has none.", "With a U, an order of the d orbitals can distort a crystal far more than it really does."], "caution": "Some of these results are doubtful; see the notes after them.", "values": {"formation_energy_eV_per_atom": -3.225, "energy_above_hull_meV_per_atom": 60, "band_gap_eV": 1.16, "gap_is_direct": false, "least_direct_gap_eV": 1.26, "density_g_per_cm3": 5.49, "volume_Å3_per_atom": 11.36, "magnetic_order": "antiferromagnetic", "kind_of_order_is_decided_in_this_method": true, "net_moment_μB_per_formula_unit": 0.0, "dimensions_of_bonding": 3, "is_polar": false, "nearest_neighbours_Å": {"V–O": 1.97, "Y–O": 2.19}, "neighbours": {"Y": "7 O (1 at 2.19, 4 at 2.33 and 2 at 2.77 Å) [5 more O at 3.18 to 3.20 Å]", "V": "6 O (4 at 1.97 and 2 at 2.07 Å) [VO₆ octahedron, angles 85 to 95°]", "O1": "2 V at 2.07 Å and 3 Y (1 at 2.19 and 2 at 2.77 Å)", "O2": "2 V at 1.97 Å (149° apart) and 2 Y at 2.33 Å"}, "shortest_distances_of_other_pairs_Å": {"Y–V": 3.25, "Y–Y": 3.64, "V–V": 3.79}, "lowest_mixture_of_other_formulas": [{"formula": "Y3VO6", "space_group": "R-3", "share_of_atoms": 0.667, "formation_energy_eV_per_atom": -3.6, "structure_is_from": "Alexandria"}, {"formula": "V2O3", "space_group": "C2/c", "share_of_atoms": 0.333, "formation_energy_eV_per_atom": -2.517, "structure_is_from": "the Materials Project"}], "energy_above_that_mixture_meV_per_atom": 14}, "measured": ["Measured on YVO3 (perovskite, Pnma): band gap 1.7 eV (single crystal, RIXS at O K edge).", "Measured on YVO3 (orthorhombic distorted perovskite, Pnma): band gap 1.6 eV (single crystal, spectroscopic ellipsometry).", "Measured on YVO3 (orthorhombic perovskite, G-type spin and C-type orbital order, Pnma): band gap 1.5 eV (single crystal, 10 K, reflectivity with Kramers-Kronig analysis).", "Measured on YVO3 (Pnma): volume 11.14 Å³/atom (diffraction)."], "structure": {"cell": {"a": 5.343, "b": 7.89, "c": 5.389}, "sites": [["Y", "4e", 0, 0.25, 0.4794], ["V", "4a", 0, 0, 0], ["O", "4e", 0, 0.25, 0.8857], ["O", "8g", 0.25, 0.0664, 0.25]], "relaxed_in": "r²SCAN+U (U = 1 eV on V)", "before_relaxation": {"source": "a calculated one from the Open Quantum Materials Database", "space_group": "R-3c", "cell": {"a": 5.501, "c": 13.158}, "sites": [["Y", "6a", 0, 0, 0.25], ["V", "6b", 0, 0, 0], ["O", "18e", 0.4012, 0, 0.25]]}}, "notes_on_the_results": {"notes": ["The crystal's relaxation began in space group R-3c with 10 atoms in the primitive cell, and didn't keep that symmetry.", "Through its 7 O, Y shares edges with 4 Y and 6 V, and corners with 2 Y and 2 V. Through its 6 O, V shares edges with 6 Y, and corners with 2 Y and 6 V (V–O–V 145 to 149°).", "The crystal lies 60 meV per atom above another structure of this formula, a measured one (COD 1531189) in space group Pnma. That structure has a formation energy of −3.285 eV per atom and 11.3 Å³ per atom, and is listed with 20 atoms in its primitive cell. On its own mesh of k-points, that structure's gap is 1.4 eV in r²SCAN+U (a full calculation may find another magnetic order, and a gap that differs by about 1 eV).", "Occupations of the d shells' natural orbitals, out of 1 for each spin, with U = 1 eV on V: V, majority 0.97, 0.96, 0.27, 0.23, 0.18 and minority 0.23, 0.21, 0.10, 0.08 × 2.", "The electrons with a U may settle in several states, and this is the lowest that a search found in this cell. The orbitals with a U have less symmetry than the starting structure, and the atoms were free to follow."]}, "run_times": {"relaxation_and_ground_state": ["The learned potential PET-OMat, first guess at the structure, which DFT may not use (10 atoms): 11 s on 4 vCPUs (AMD EPYC).", "r²SCAN+U single point, 11 runs: from 8 s (10 atoms, 162 k-points, light settings) to 18 s (10 atoms, 180 k-points, spin-polarised, light settings) on 4 vCPUs (AMD EPYC), summing to 2.5 min.", "r²SCAN+U single point, 7 runs (spin-polarised): from 12 s (10 atoms, 162 k-points, light settings) to 24 s (20 atoms, 96 k-points, light settings) on 16 vCPUs (AMD EPYC), summing to 2.0 min.", "r²SCAN+U search for the lowest filling of the orbitals, 3 runs (spin-polarised, light settings): from 11 s (20 atoms, 12 k-points) to 81 s (10 atoms, 3×3×3 k-mesh) on 4 vCPUs (AMD EPYC), summing to 2.5 min.", "r²SCAN+U relaxation, 7 runs (spin-polarised): from 14 s (10 atoms, 162 k-points, 3 steps) to 37 s (20 atoms, 192 k-points, 2 steps) on 16 vCPUs (AMD EPYC), summing to 2.4 min.", "r²SCAN+U single point with band energies, 3 runs (20 atoms, 192 k-points, spin-polarised): from 19 s (bands at 19 k-points) to 27 s (bands at 97 k-points) on 16 vCPUs (AMD EPYC), summing to 66 s.", "Together these used 1.8 vCPU-hours."]}}